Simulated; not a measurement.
{"material": "amorphous Ge₂₆Se₆₁S₁₃", "family": "infrared chalcogenide glasses", "design": {"base": "Se", "second": "Ge", "second_percent": 26, "third": "S", "third_percent": 13, "fourth": null, "fourth_percent": 0}, "nominal_atomic_percent": {"Ge": 26.0, "S": 13.0, "Se": 61.0}, "method": "One cell of this glass, which learned potentials quenched from the melt and DFT then relaxed. One cell's values scatter about the glass's. The melts were cooled under a load, which was chosen to bring six trial glasses near their measured densities. So fast a quench leaves more disorder than a real glass has, and the composition may really crystallise or unmix. VASP then calculated the cells in r²SCAN+rVV10 at one k-point, without spin. A cell counts as relaxed if no force is over 0.15 eV/Å. A learned potential proposes how the ions follow a strain or a field, and directions in which it slides are pinned. That can leave one cell's modulus a fifth too high. The moduli are Voigt's averages, an upper bound. Neighbours are counted within 0.4 Å of the sum of their covalent radii but not across four-membered rings, and their means are over the atoms. The mean bond length averages each kind of bond's median. The formation energy is from the elements' crystals and molecules, whose runs had their own cutoff and k-meshes, with no correction. The electrons' responses are plain r²SCAN's. The spectrum is of independent electrons on a finer mesh, with the empty bands raised by HSE06's shift. Tauc's line is fitted where α is 100,000 to 400,000 per cm. The index is at 1550 nm, from that spectrum alone. The index leaves out the defects' absorption, below the Tauc gap or under 0.25 eV in r²SCAN. A nearly gapless cell's index can be a fifth from the others'.", "check_against_measurements": {"summary": "Against measurements on chalcogenide films and glasses, this method's mean error, and its root-mean-square error in a change, were: density 3% low and 4% (32 cases, and 1 with no value); Young's modulus 14% low and 20% (32 cases); index 7% high and 11% (18 cases); dielectric constant κ 4% high and 24% (8 cases, and 2 with no value); Tauc gap 22% low and 29% (27 cases). Over amorphous materials of all sorts, they were 1% high and 2% for 50 bond lengths, and 1% high and 13% for 53 coordination numbers. Between like materials the Tauc gap did no better than predicting no change. There were too few cases to judge dielectric constant κ. No formation energy or thermal conductivity was compared.", "properties": {"density": {"bar": "met", "least_change_taken_as_resolved": "10%"}, "Young's modulus": {"bar": "missed, with an error in a change of 20%, against a bar of 13% and 44% for predicting no change", "least_change_taken_as_resolved": "22%"}, "refractive index": {"bar": "missed, with an error in a change of 11%, against a bar of 3.5% and 22% for predicting no change", "least_change_taken_as_resolved": "13%"}, "mean bond length": {"bar": "missed, with an error in a change of 2.7% among films, against a bar of 2% and 22% for predicting no change", "least_change_taken_as_resolved": "4%"}, "mean coordination number": {"bar": "missed, with an error in a change of 13% (15% among films), against a bar of 10% and 69% for predicting no change", "least_change_taken_as_resolved": "17%"}}, "failed": {"Tauc gap, between like materials": "an error in a change of 29%, against a bar of 9% and 24% for predicting no change"}}, "atoms_in_the_cell": {"Ge": 26, "S": 13, "Se": 61}, "density_g_per_cm3": 3.796, "youngs_modulus_gpa": 13.709, "mean_coordination": 2.52, "mean_bond_length_angstrom": 2.347, "formation_energy_ev_per_atom": -0.172, "static_dielectric_constant": 6.976, "refractive_index": 2.33, "tauc_gap_ev": 1.909, "bulk_modulus_gpa": 10.117, "shear_modulus_gpa": 5.38, "electronic_dielectric_constant": 5.397, "hse06_gap_between_levels_at_gamma_ev": 2.242, "failures": [], "structure_from_the_learned_potential": {"cubic_cell_side_angstrom": 14.55, "positions_angstrom": {"Ge": [[7.015, 4.438, 1.611], [7.496, 1.199, 0.912], [12.601, 3.363, 6.042], [5.044, 0.164, 10.599], [7.374, 0.498, 7.94], [3.56, 9.537, 2.365], [3.901, 10.117, 8.327], [10.169, 11.034, 11.277], [10.1, 12.566, 14.538], [9.054, 12.234, 7.993], [1.859, 13.638, 2.806], [13.957, 2.609, 13.149], [0.721, 1.15, 5.127], [12.981, 8.915, 11.049], [6.888, 3.983, 8.205], [13.616, 5.317, 0.902], [11.94, 11.593, 5.925], [9.984, 5.71, 7.106], [11.715, 5.729, 3.934], [0.069, 10.41, 8.319], [2.571, 1.465, 12.345], [5.839, 7.355, 9.372], [5.888, 7.487, 0.902], [8.844, 5.862, 10.587], [12.489, 5.438, 11.817], [12.087, 12.004, 2.93]], "S": [[7.307, 13.072, 6.891], [11.434, 2.244, 4.516], [2.842, 1.697, 5.632], [0.901, 12.147, 1.448], [0.802, 13.509, 4.79], [4.188, 2.168, 10.993], [7.874, 12.493, 14.251], [9.559, 7.073, 8.825], [1.576, 8.769, 1.631], [12.914, 10.405, 4.286], [5.523, 5.386, 0.253], [13.581, 5.0, 4.891], [8.285, 3.182, 0.281]], "Se": [[6.994, 8.522, 7.642], [7.077, 7.241, 11.393], [5.123, 9.319, 6.453], [4.147, 13.795, 8.605], [12.586, 3.213, 0.469], [1.648, 4.782, 7.137], [14.1, 0.239, 13.07], [12.874, 3.206, 11.128], [10.671, 0.089, 1.093], [9.517, 1.281, 7.337], [14.157, 6.237, 13.347], [8.238, 6.136, 2.768], [5.084, 11.807, 9.491], [5.733, 2.074, 7.33], [10.531, 10.826, 1.553], [0.902, 8.104, 5.509], [4.961, 5.283, 8.647], [3.178, 10.975, 4.199], [2.067, 11.248, 7.41], [10.645, 7.26, 5.422], [11.308, 13.463, 4.636], [0.443, 10.157, 10.658], [1.139, 5.21, 2.115], [12.148, 6.904, 1.943], [7.389, 0.351, 10.308], [8.259, 7.711, 1.02], [12.155, 9.106, 13.304], [10.29, 3.856, 3.472], [7.659, 14.526, 13.444], [3.602, 0.016, 13.928], [13.979, 1.726, 7.029], [13.37, 12.354, 7.67], [13.264, 6.767, 10.039], [4.674, 10.802, 0.688], [8.144, 4.488, 6.254], [1.839, 1.327, 1.978], [5.273, 1.536, 1.719], [2.829, 3.84, 5.264], [0.888, 0.285, 11.141], [11.186, 12.851, 12.425], [11.628, 4.258, 7.988], [11.448, 9.957, 9.623], [10.579, 14.053, 8.452], [2.531, 6.881, 6.67], [4.346, 13.09, 12.243], [14.458, 2.055, 3.098], [8.224, 3.629, 10.144], [3.829, 8.457, 10.017], [13.505, 13.213, 1.409], [4.098, 12.92, 3.19], [8.187, 11.342, 10.058], [10.223, 5.718, 12.528], [8.846, 0.147, 2.57], [4.849, 8.891, 13.851], [5.025, 7.843, 3.085], [1.649, 3.433, 13.229], [9.944, 10.488, 6.637], [13.82, 8.46, 7.161], [6.078, 3.089, 3.325], [9.86, 9.285, 12.843], [2.165, 6.832, 0.774]]}}, "structure_relaxed_by_dft": {"cubic_cell_side_angstrom": 14.606, "positions_angstrom": {"Ge": [[7.028, 4.438, 1.576], [7.519, 1.183, 0.904], [12.68, 3.391, 5.984], [5.05, 0.133, 10.668], [7.417, 0.527, 8.005], [3.521, 9.542, 2.392], [3.923, 10.151, 8.35], [10.239, 11.09, 11.359], [10.187, 12.619, 0.003], [9.09, 12.298, 8.062], [1.85, 13.63, 2.876], [14.033, 2.624, 13.274], [0.75, 1.193, 5.095], [13.011, 8.91, 11.103], [6.956, 4.008, 8.149], [13.677, 5.384, 0.892], [11.978, 11.691, 6.026], [10.048, 5.709, 7.045], [11.769, 5.763, 3.887], [0.022, 10.455, 8.391], [2.591, 1.367, 12.531], [5.912, 7.398, 9.316], [5.864, 7.501, 0.939], [8.929, 5.916, 10.532], [12.568, 5.454, 11.869], [12.093, 12.103, 3.011]], "S": [[7.328, 13.131, 6.976], [11.495, 2.269, 4.463], [2.866, 1.776, 5.61], [0.826, 12.137, 1.55], [0.805, 13.58, 4.862], [4.179, 2.114, 11.144], [7.958, 12.535, 14.275], [9.631, 7.101, 8.746], [1.567, 8.801, 1.532], [12.945, 10.511, 4.364], [5.548, 5.407, 0.213], [13.651, 5.041, 4.827], [8.303, 3.174, 0.244]], "Se": [[7.043, 8.671, 7.643], [7.169, 7.314, 11.331], [5.153, 9.429, 6.451], [4.111, 13.833, 8.677], [12.594, 3.303, 0.46], [1.65, 4.854, 7.116], [14.112, 0.249, 13.242], [13.065, 3.24, 11.193], [10.729, 0.108, 1.084], [9.564, 1.279, 7.364], [14.241, 6.284, 13.384], [8.232, 6.122, 2.792], [5.127, 11.85, 9.497], [5.761, 2.077, 7.367], [10.574, 10.901, 1.612], [0.725, 8.184, 5.513], [5.043, 5.348, 8.517], [3.118, 10.962, 4.25], [2.035, 11.224, 7.454], [10.684, 7.283, 5.37], [11.308, 13.557, 4.735], [0.408, 10.18, 10.727], [1.133, 5.263, 2.121], [12.203, 6.976, 1.913], [7.401, 0.367, 10.374], [8.219, 7.779, 1.117], [12.188, 9.099, 13.367], [10.361, 3.875, 3.407], [7.715, 14.566, 13.481], [3.67, 14.467, 14.04], [14.044, 1.765, 6.992], [13.42, 12.433, 7.781], [13.329, 6.773, 10.072], [4.714, 10.83, 0.787], [8.237, 4.436, 6.19], [1.871, 1.226, 1.956], [5.294, 1.495, 1.71], [2.821, 3.912, 5.217], [0.886, 0.2, 11.339], [11.332, 12.863, 12.51], [11.729, 4.306, 7.934], [11.444, 9.921, 9.695], [10.615, 14.118, 8.518], [2.416, 6.996, 6.65], [4.371, 13.056, 12.263], [14.554, 2.057, 3.047], [8.307, 3.683, 10.091], [3.872, 8.441, 9.987], [13.541, 13.277, 1.491], [4.09, 12.895, 3.268], [8.249, 11.445, 10.157], [10.276, 5.731, 12.506], [8.913, 0.184, 2.567], [4.874, 8.95, 13.949], [4.897, 7.758, 3.099], [1.703, 3.339, 13.481], [9.988, 10.544, 6.704], [13.734, 8.568, 7.182], [6.08, 3.099, 3.296], [9.897, 9.345, 12.93], [2.185, 6.842, 0.745]]}}, "run_times": ["melt and quench on a learned NEP in LAMMPS, and an anneal on PET-MAD-S 1.6, 6 runs (100 atoms): 1,154 to 1,224 s each on 4 vCPUs (AMD EPYC).", "r²SCAN+rVV10 relaxation in VASP, 6 runs (100 atoms): 431 to 2,283 s each on 16 vCPUs (AMD EPYC, Intel Xeon).", "r²SCAN response to a field in VASP, 4 runs (100 atoms): 1,379 to 2,223 s each on 16 vCPUs (AMD EPYC, Intel Xeon).", "r²SCAN+rVV10 force constants in VASP, 4 runs (100 atoms): 572 to 1,560 s each on 16 vCPUs (AMD EPYC, Intel Xeon).", "r²SCAN+rVV10 elastic constants in VASP, 6 runs (100 atoms): 1,195 to 1,951 s each on 16 vCPUs (AMD EPYC, Intel Xeon).", "HSE06 levels in VASP, 4 runs (100 atoms): 165 to 225 s each on 16 vCPUs (AMD EPYC, Intel Xeon).", "r²SCAN optical spectrum in VASP, 4 runs (100 atoms): 476 to 924 s each on 16 vCPUs (AMD EPYC, Intel Xeon)."]}